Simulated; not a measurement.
{"material": "amorphous Ge₀.₇Si₀.₃O₂ on GaN", "family": "amorphous insulators on GaN and silicon carbide", "design": {"channel": "GaN", "host": "Ge", "guest": "Si", "share": 0.3, "nitrogen": 0}, "what": "one periodic stack of amorphous Ge₀.₇Si₀.₃O₂ and GaN(0001), with two interfaces", "formula": "Ga120Ge28H18N120O89Si12", "method": "Quenched from the melt with the learned potential PET-MAD, and partly relaxed in r²SCAN with the channel's inner planes held. The barriers use this stack's line-up, HSE06 edges for the channel, and dielectric-dependent PBE0 edges for the vibrating glass. The channel is two mirrored halves, whose backs are capped with hydrogen and face each other across a gap.", "check_against_measurements": {"summary": "Barriers for holes were compared with 18 photoemission values from three groups, mostly of simple oxides on GaN. A change of insulator within one group's values was 0.63 eV off, against 1.03 eV for predicting no change, but among the metal oxides alone it was hardly better than predicting no change. Barriers for electrons failed the same check (1.6 eV off, no better than no change), and oxynitrides, the interface's own dipole and the other properties are unchecked.", "properties": {"barrier for holes": {"bar": "missed, with an error in a change of 0.63 eV, where 0.5 was allowed and predicting no change gives 1.03", "least_change_taken_as_resolved": "0.65 eV"}}, "failed": {"barrier for electrons": "an error in a change of 1.63 eV, against a bar of 0.50 and 1.60 for predicting no change"}}, "caveats": ["The hybrid's gaps of these glasses can miss those of real films by about 2 eV either way. Silica's is 9.9 eV against a measured 8.9 (Afanas'ev and Stesmans, 2000), and MgO's barriers on GaN are 2.3 eV for holes and 0.1 for electrons, against a measured 1.2 and 2.8 (Supardan and colleagues, 2019)."], "caution": "Some of these results are doubtful; see the notes after them.", "quench_ps": 14.1, "barriers_ev": {"electrons": 1.438, "holes": 2.855}, "r2scan_gap_at_one_k_point_ev": 2.122, "largest_force_left_ev_angstrom": 0.046, "structure_from_learned_potential": {"lattice_angstrom": [[9.567, 5.524, 0.0], [-9.567, 5.524, 0.0], [0.0, 0.0, 48.431]], "sites_fractional": [["Ga", 0.0106, 0.5045, 0.5787], ["Ga", 0.1687, 0.8357, 0.579], ["Ga", 0.9942, 0.0005, 0.5813], ["Ga", 0.1692, 0.3372, 0.5755], ["Ga", 0.3405, 0.6738, 0.576], ["Ga", 0.3409, 0.1692, 0.5805], ["Ga", 0.4944, 0.4972, 0.5822], ["Ga", 0.6679, 0.8318, 0.5773], ["Ga", 0.498, 0.0028, 0.5768], ["Ga", 0.6744, 0.3423, 0.5804], ["Ga", 0.8395, 0.6668, 0.5804], ["Ga", 0.8232, 0.1623, 0.5838], ["N", 0.1724, 0.6716, 0.564], ["N", 0.331, 0.0018, 0.5649], ["N", 0.1687, 0.1677, 0.5683], ["N", 0.3343, 0.5033, 0.5653], ["N", 0.5042, 0.8375, 0.5637], ["N", 0.5039, 0.338, 0.567], ["N", 0.6663, 0.66, 0.5674], ["N", 0.8315, 0.0039, 0.5663], ["N", 0.6674, 0.1729, 0.5665], ["N", 0.8433, 0.5031, 0.5657], ["N", 0.0013, 0.8385, 0.567], ["N", 0.9958, 0.3267, 0.5677], ["Ga", 0.167, 0.6675, 0.5249], ["Ga", 0.3327, 0.9999, 0.5254], ["Ga", 0.1669, 0.1651, 0.5264], ["Ga", 0.3347, 0.5009, 0.525], ["Ga", 0.5008, 0.8341, 0.5245], ["Ga", 0.501, 0.3341, 0.5266], ["Ga", 0.6666, 0.6647, 0.5265], ["Ga", 0.8334, 0.0017, 0.5263], ["Ga", 0.6678, 0.1683, 0.5264], ["Ga", 0.8344, 0.5003, 0.5259], ["Ga", 0.0001, 0.834, 0.5265], ["Ga", 0.9975, 0.3317, 0.5263], ["N", 0.0, 0.5, 0.5125], ["N", 0.1667, 0.8333, 0.5125], ["N", 0.0, 0.0, 0.5125], ["N", 0.1667, 0.3333, 0.5125], ["N", 0.3333, 0.6667, 0.5125], ["N", 0.3333, 0.1667, 0.5125], ["N", 0.5, 0.5, 0.5125], ["N", 0.6667, 0.8333, 0.5125], ["N", 0.5, 0.0, 0.5125], ["N", 0.6667, 0.3333, 0.5125], ["N", 0.8333, 0.6667, 0.5125], ["N", 0.8333, 0.1667, 0.5125], ["Ga", 0.0, 0.5, 0.4721], ["Ga", 0.1667, 0.8333, 0.4721], ["Ga", 0.0, 0.0, 0.4721], ["Ga", 0.1667, 0.3333, 0.4721], ["Ga", 0.3333, 0.6667, 0.4721], ["Ga", 0.3333, 0.1667, 0.4721], ["Ga", 0.5, 0.5, 0.4721], ["Ga", 0.6667, 0.8333, 0.4721], ["Ga", 0.5, 0.0, 0.4721], ["Ga", 0.6667, 0.3333, 0.4721], ["Ga", 0.8333, 0.6667, 0.4721], ["Ga", 0.8333, 0.1667, 0.4721], ["N", 0.1667, 0.6667, 0.4589], ["N", 0.3333, 1.0, 0.4589], ["N", 0.1667, 0.1667, 0.4589], ["N", 0.3333, 0.5, 0.4589], ["N", 0.5, 0.8333, 0.4589], ["N", 0.5, 0.3333, 0.4589], ["N", 0.6667, 0.6667, 0.4589], ["N", 0.8333, 1.0, 0.4589], ["N", 0.6667, 0.1667, 0.4589], ["N", 0.8333, 0.5, 0.4589], ["N", 0.0, 0.8333, 0.4589], ["N", 1.0, 0.3333, 0.4589], ["Ga", 0.1667, 0.6667, 0.4185], ["Ga", 0.3333, 1.0, 0.4185], ["Ga", 0.1667, 0.1667, 0.4185], ["Ga", 0.3333, 0.5, 0.4185], ["Ga", 0.5, 0.8333, 0.4185], ["Ga", 0.5, 0.3333, 0.4185], ["Ga", 0.6667, 0.6667, 0.4185], ["Ga", 0.8333, 1.0, 0.4185], ["Ga", 0.6667, 0.1667, 0.4185], ["Ga", 0.8333, 0.5, 0.4185], ["Ga", 0.0, 0.8333, 0.4185], ["Ga", 1.0, 0.3333, 0.4185], ["N", 0.0, 0.5, 0.4052], ["N", 0.1667, 0.8333, 0.4052], ["N", 0.0, 0.0, 0.4052], ["N", 0.1667, 0.3333, 0.4052], ["N", 0.3333, 0.6667, 0.4052], ["N", 0.3333, 0.1667, 0.4052], ["N", 0.5, 0.5, 0.4052], ["N", 0.6667, 0.8333, 0.4052], ["N", 0.5, 0.0, 0.4052], ["N", 0.6667, 0.3333, 0.4052], ["N", 0.8333, 0.6667, 0.4052], ["N", 0.8333, 0.1667, 0.4052], ["Ga", 0.0, 0.5, 0.3648], ["Ga", 0.1667, 0.8333, 0.3648], ["Ga", 0.0, 0.0, 0.3648], ["Ga", 0.1667, 0.3333, 0.3648], ["Ga", 0.3333, 0.6667, 0.3648], ["Ga", 0.3333, 0.1667, 0.3648], ["Ga", 0.5, 0.5, 0.3648], ["Ga", 0.6667, 0.8333, 0.3648], ["Ga", 0.5, 0.0, 0.3648], ["Ga", 0.6667, 0.3333, 0.3648], ["Ga", 0.8333, 0.6667, 0.3648], ["Ga", 0.8333, 0.1667, 0.3648], ["N", 0.1667, 0.6667, 0.3516], ["N", 0.3333, 1.0, 0.3516], ["N", 0.1667, 0.1667, 0.3516], ["N", 0.3333, 0.5, 0.3516], ["N", 0.5, 0.8333, 0.3516], ["N", 0.5, 0.3333, 0.3516], ["N", 0.6667, 0.6667, 0.3516], ["N", 0.8333, 1.0, 0.3516], ["N", 0.6667, 0.1667, 0.3516], ["N", 0.8333, 0.5, 0.3516], ["N", 0.0, 0.8333, 0.3516], ["N", 1.0, 0.3333, 0.3516], ["H", 0.3333, 1.0, 0.3305], ["H", 0.1667, 0.1667, 0.3305], ["H", 0.3333, 0.5, 0.3305], ["H", 0.5, 0.8333, 0.3305], ["H", 0.6667, 0.6667, 0.3305], ["H", 0.6667, 0.1667, 0.3305], ["H", 0.8333, 0.5, 0.3305], ["H", 0.0, 0.8333, 0.3305], ["H", 1.0, 0.3333, 0.3305], ["Ga", 0.0046, 0.5017, 0.002], ["Ga", 0.1674, 0.8326, 0.0028], ["Ga", 0.0037, 0.9978, 0.0004], ["Ga", 0.171, 0.3303, 0.9983], ["Ga", 0.3352, 0.6645, 0.0003], ["Ga", 0.3467, 0.1604, 0.0007], ["Ga", 0.497, 0.4992, 0.0006], ["Ga", 0.6743, 0.8315, 0.9975], ["Ga", 0.4976, 0.0089, 0.9997], ["Ga", 0.6672, 0.3305, 0.9995], ["Ga", 0.8334, 0.6631, 0.9995], ["Ga", 0.8383, 0.1631, 0.0023], ["N", 0.1689, 0.6654, 0.0147], ["N", 0.3314, 0.9941, 0.0163], ["N", 0.1767, 0.165, 0.0124], ["N", 0.3307, 0.4974, 0.0139], ["N", 0.506, 0.839, 0.0099], ["N", 0.504, 0.3352, 0.0129], ["N", 0.6673, 0.6638, 0.0129], ["N", 0.8361, 0.9953, 0.0141], ["N", 0.6717, 0.1669, 0.0131], ["N", 0.8343, 0.4975, 0.0129], ["N", 0.9973, 0.8283, 0.0134], ["N", 0.0054, 0.3344, 0.013], ["Ga", 0.1674, 0.6665, 0.0543], ["Ga", 0.3332, 0.9996, 0.0552], ["Ga", 0.1685, 0.1668, 0.053], ["Ga", 0.3324, 0.4992, 0.0536], ["Ga", 0.5015, 0.8346, 0.0522], ["Ga", 0.5006, 0.3339, 0.0534], ["Ga", 0.667, 0.6667, 0.0531], ["Ga", 0.8333, 0.9983, 0.0537], ["Ga", 0.6672, 0.1668, 0.0535], ["Ga", 0.8333, 0.5, 0.0534], ["Ga", 0.9992, 0.8326, 0.0536], ["Ga", 0.0016, 0.3339, 0.0535], ["N", 0.0, 0.5, 0.0668], ["N", 0.1667, 0.8333, 0.0668], ["N", 0.0, 0.0, 0.0668], ["N", 0.1667, 0.3333, 0.0668], ["N", 0.3333, 0.6667, 0.0668], ["N", 0.3333, 0.1667, 0.0668], ["N", 0.5, 0.5, 0.0668], ["N", 0.6667, 0.8333, 0.0668], ["N", 0.5, 0.0, 0.0668], ["N", 0.6667, 0.3333, 0.0668], ["N", 0.8333, 0.6667, 0.0668], ["N", 0.8333, 0.1667, 0.0668], ["Ga", 0.0, 0.5, 0.1073], ["Ga", 0.1667, 0.8333, 0.1073], ["Ga", 0.0, 0.0, 0.1073], ["Ga", 0.1667, 0.3333, 0.1073], ["Ga", 0.3333, 0.6667, 0.1073], ["Ga", 0.3333, 0.1667, 0.1073], ["Ga", 0.5, 0.5, 0.1073], ["Ga", 0.6667, 0.8333, 0.1073], ["Ga", 0.5, 0.0, 0.1073], ["Ga", 0.6667, 0.3333, 0.1073], ["Ga", 0.8333, 0.6667, 0.1073], ["Ga", 0.8333, 0.1667, 0.1073], ["N", 0.1667, 0.6667, 0.1205], ["N", 0.3333, 1.0, 0.1205], ["N", 0.1667, 0.1667, 0.1205], ["N", 0.3333, 0.5, 0.1205], ["N", 0.5, 0.8333, 0.1205], ["N", 0.5, 0.3333, 0.1205], ["N", 0.6667, 0.6667, 0.1205], ["N", 0.8333, 1.0, 0.1205], ["N", 0.6667, 0.1667, 0.1205], ["N", 0.8333, 0.5, 0.1205], ["N", 0.0, 0.8333, 0.1205], ["N", 1.0, 0.3333, 0.1205], ["Ga", 0.1667, 0.6667, 0.1609], ["Ga", 0.3333, 1.0, 0.1609], ["Ga", 0.1667, 0.1667, 0.1609], ["Ga", 0.3333, 0.5, 0.1609], ["Ga", 0.5, 0.8333, 0.1609], ["Ga", 0.5, 0.3333, 0.1609], ["Ga", 0.6667, 0.6667, 0.1609], ["Ga", 0.8333, 1.0, 0.1609], ["Ga", 0.6667, 0.1667, 0.1609], ["Ga", 0.8333, 0.5, 0.1609], ["Ga", 0.0, 0.8333, 0.1609], ["Ga", 1.0, 0.3333, 0.1609], ["N", 0.0, 0.5, 0.1741], ["N", 0.1667, 0.8333, 0.1741], ["N", 0.0, 0.0, 0.1741], ["N", 0.1667, 0.3333, 0.1741], ["N", 0.3333, 0.6667, 0.1741], ["N", 0.3333, 0.1667, 0.1741], ["N", 0.5, 0.5, 0.1741], ["N", 0.6667, 0.8333, 0.1741], ["N", 0.5, 0.0, 0.1741], ["N", 0.6667, 0.3333, 0.1741], ["N", 0.8333, 0.6667, 0.1741], ["N", 0.8333, 0.1667, 0.1741], ["Ga", 0.0, 0.5, 0.2145], ["Ga", 0.1667, 0.8333, 0.2145], ["Ga", 0.0, 0.0, 0.2145], ["Ga", 0.1667, 0.3333, 0.2145], ["Ga", 0.3333, 0.6667, 0.2145], ["Ga", 0.3333, 0.1667, 0.2145], ["Ga", 0.5, 0.5, 0.2145], ["Ga", 0.6667, 0.8333, 0.2145], ["Ga", 0.5, 0.0, 0.2145], ["Ga", 0.6667, 0.3333, 0.2145], ["Ga", 0.8333, 0.6667, 0.2145], ["Ga", 0.8333, 0.1667, 0.2145], ["N", 0.1667, 0.6667, 0.2277], ["N", 0.3333, 1.0, 0.2277], ["N", 0.1667, 0.1667, 0.2277], ["N", 0.3333, 0.5, 0.2277], ["N", 0.5, 0.8333, 0.2277], ["N", 0.5, 0.3333, 0.2277], ["N", 0.6667, 0.6667, 0.2277], ["N", 0.8333, 1.0, 0.2277], ["N", 0.6667, 0.1667, 0.2277], ["N", 0.8333, 0.5, 0.2277], ["N", 0.0, 0.8333, 0.2277], ["N", 1.0, 0.3333, 0.2277], ["H", 0.3333, 1.0, 0.2488], ["H", 0.1667, 0.1667, 0.2488], ["H", 0.3333, 0.5, 0.2488], ["H", 0.5, 0.8333, 0.2488], ["H", 0.6667, 0.6667, 0.2488], ["H", 0.6667, 0.1667, 0.2488], ["H", 0.8333, 0.5, 0.2488], ["H", 0.0, 0.8333, 0.2488], ["H", 1.0, 0.3333, 0.2488], ["O", 0.9099, 0.123, 0.7778], ["O", 0.4925, 0.9853, 0.6139], ["O", 0.2084, 0.7347, 0.9163], ["O", 0.8688, 0.5576, 0.8273], ["O", 0.6167, 0.9608, 0.6576], ["Ge", 0.7988, 0.4205, 0.7583], ["O", 0.4517, 0.3005, 0.9379], ["O", 0.7046, 0.5387, 0.6604], ["O", 0.5653, 0.8477, 0.8609], ["Ge", 0.4391, 0.171, 0.6479], ["O", 0.3966, 0.4412, 0.6156], ["O", 0.341, 0.0646, 0.9227], ["O", 0.2457, 0.4221, 0.6668], ["Ge", 0.9195, 0.4387, 0.8375], ["O", 0.2817, 0.6382, 0.7731], ["O", 0.3593, 0.7043, 0.6162], ["Ge", 0.0521, 0.1426, 0.9444], ["O", 0.8871, 0.3525, 0.9275], ["O", 0.3083, 0.7688, 0.8363], ["O", 0.6173, 0.2728, 0.9047], ["O", 0.5776, 0.1333, 0.8497], ["O", 0.4438, 0.9481, 0.7912], ["O", 0.8278, 0.5359, 0.91], ["Ge", 0.5353, 0.1896, 0.938], ["O", 0.1583, 0.3012, 0.9607], ["Ge", 0.6018, 0.5312, 0.7857], ["O", 0.1078, 0.3069, 0.8772], ["Ge", 0.7538, 0.7257, 0.9387], ["O", 0.4655, 0.127, 0.9734], ["O", 0.7038, 0.6895, 0.7036], ["O", 0.4206, 0.468, 0.7804], ["O", 0.9403, 0.8003, 0.7404], ["O", 0.1264, 0.3632, 0.7672], ["Ge", 0.18, 0.4176, 0.8483], ["O", 0.8042, 0.1209, 0.8697], ["O", 0.6811, 0.665, 0.7614], ["O", 0.0911, 0.5223, 0.613], ["O", 0.8202, 0.2036, 0.6755], ["O", 0.141, 0.1308, 0.9147], ["Ge", 0.3202, 0.2245, 0.9077], ["O", 0.9492, 0.0066, 0.6172], ["O", 0.198, 0.8437, 0.9657], ["O", 0.1295, 0.2925, 0.8215], ["O", 0.3622, 0.2034, 0.8735], ["O", 0.8685, 0.1465, 0.9658], ["Si", 0.7344, 0.4071, 0.8877], ["O", 0.4202, 0.3035, 0.6651], ["Ge", 0.4056, 0.0852, 0.8586], ["Ge", 0.7717, 0.6597, 0.7326], ["Ge", 0.4012, 0.4413, 0.6516], ["O", 0.8932, 0.3204, 0.8106], ["O", 0.0898, 0.5173, 0.7035], ["Ge", 0.2981, 0.494, 0.7616], ["O", 0.2137, 0.6748, 0.6582], ["O", 0.706, 0.8185, 0.9606], ["Si", 0.7978, 0.5226, 0.6363], ["O", 0.0893, 0.8639, 0.8888], ["Ge", 0.1409, 0.668, 0.7688], ["O", 0.8281, 0.6413, 0.9599], ["Ge", 0.2975, 0.8816, 0.8126], ["Ge", 0.0582, 0.5983, 0.6762], ["Ge", 0.9625, 0.1406, 0.8812], ["Ge", 0.186, 0.4263, 0.6999], ["Si", 0.9059, 0.1462, 0.6929], ["O", 0.3592, 0.5462, 0.849], ["O", 0.6409, 0.9501, 0.7627], ["Ge", 0.0915, 0.8357, 0.724], ["O", 0.7679, 0.2539, 0.7507], ["Si", 0.9392, 0.8517, 0.883], ["O", 0.3572, 0.1498, 0.6169], ["Ge", 0.8503, 0.4823, 0.9426], ["Si", 0.9331, 0.9516, 0.6481], ["Si", 0.6825, 0.6653, 0.6704], ["Si", 0.5734, 0.9172, 0.7931], ["Ge", 0.789, 0.1048, 0.7521], ["O", 0.789, 0.5102, 0.7288], ["O", 0.6326, 0.8034, 0.614], ["O", 0.2963, 0.0207, 0.8294], ["O", 0.3335, 0.0104, 0.6663], ["O", 0.8452, 0.7349, 0.8601], ["O", 0.8607, 0.8318, 0.9124], ["O", 0.3712, 0.9423, 0.8795], ["O", 0.7017, 0.3896, 0.6171], ["O", 0.1904, 0.7747, 0.7393], ["O", 0.5196, 0.6122, 0.6638], ["O", 0.8694, 0.6605, 0.6172], ["Ge", 0.437, 0.7221, 0.8382], ["O", 0.697, 0.353, 0.9607], ["O", 0.6675, 0.4689, 0.8657], ["O", 0.0788, 0.7658, 0.6884], ["O", 0.6653, 0.4126, 0.7802], ["O", 0.6909, 0.0222, 0.8151], ["O", 0.6163, 0.5873, 0.9209], ["O", 0.7945, 0.8072, 0.6559], ["O", 0.5188, 0.759, 0.8053], ["O", 0.9137, 0.5078, 0.6558], ["O", 0.6041, 0.1977, 0.6554], ["O", 0.8389, 0.375, 0.8695], ["Si", 0.7062, 0.1328, 0.6502], ["O", 0.0974, 0.5162, 0.8444], ["Ge", 0.1886, 0.6966, 0.9512], ["O", 0.3018, 0.6457, 0.9632], ["Ge", 0.5304, 0.8638, 0.6279], ["O", 0.0508, 0.2609, 0.7075], ["O", 0.4641, 0.51, 0.9644], ["O", 0.8142, 0.0568, 0.7196], ["O", 0.0129, 0.5539, 0.9626], ["O", 0.3548, 0.4038, 0.9097], ["Ge", 0.245, 0.8995, 0.9044], ["Ge", 0.6549, 0.0259, 0.85], ["Ge", 0.8029, 0.1782, 0.9358], ["O", 0.1715, 0.9967, 0.7074], ["O", 0.6509, 0.5925, 0.8197], ["O", 0.1432, 0.7815, 0.7944], ["O", 0.6211, 0.0845, 0.9382], ["O", 0.015, 0.9947, 0.963], ["O", 0.9697, 0.9985, 0.8689], ["O", 0.1763, 0.7998, 0.6155], ["Ge", 0.0148, 0.2791, 0.795], ["O", 0.3177, 0.4915, 0.7256], ["O", 0.0724, 0.94, 0.6534], ["Si", 0.2004, 0.675, 0.625], ["O", 0.7883, 0.1629, 0.6209], ["Si", 0.4728, 0.4643, 0.9338], ["Si", 0.7571, 0.5904, 0.843], ["Si", 0.1759, 0.9417, 0.6757], ["O", 0.943, 0.0585, 0.6718], ["O", 0.9732, 0.5237, 0.7699], ["O", 0.9154, 0.1247, 0.9179]]}, "structure_after_r2scan": {"lattice_angstrom": [[9.567, 5.524, 0.0], [-9.567, 5.524, 0.0], [0.0, 0.0, 48.431]], "sites_fractional": [["Ga", 0.0114, 0.505, 0.5786], ["Ga", 0.169, 0.8363, 0.5786], ["Ga", 0.9946, 0.0013, 0.5814], ["Ga", 0.1709, 0.3381, 0.5763], ["Ga", 0.3408, 0.6747, 0.5759], ["Ga", 0.3407, 0.1689, 0.5806], ["Ga", 0.4928, 0.4964, 0.5817], ["Ga", 0.6687, 0.8325, 0.5772], ["Ga", 0.499, 0.0038, 0.5767], ["Ga", 0.6744, 0.3432, 0.5803], ["Ga", 0.8394, 0.6673, 0.5803], ["Ga", 0.8241, 0.164, 0.5836], ["N", 0.173, 0.6722, 0.5639], ["N", 0.3319, 0.0025, 0.5649], ["N", 0.1691, 0.1682, 0.5684], ["N", 0.3345, 0.5044, 0.5651], ["N", 0.5048, 0.8382, 0.5638], ["N", 0.5034, 0.3377, 0.5669], ["N", 0.6661, 0.6603, 0.5674], ["N", 0.8324, 0.005, 0.5664], ["N", 0.6682, 0.174, 0.5664], ["N", 0.844, 0.5041, 0.5657], ["N", 0.0013, 0.839, 0.567], ["N", 0.9973, 0.3279, 0.5678], ["Ga", 0.1671, 0.6676, 0.5248], ["Ga", 0.3328, 0.0, 0.5254], ["Ga", 0.1669, 0.1654, 0.5265], ["Ga", 0.3345, 0.5011, 0.5249], ["Ga", 0.5009, 0.8344, 0.5245], ["Ga", 0.5009, 0.334, 0.5266], ["Ga", 0.6664, 0.6647, 0.5265], ["Ga", 0.8334, 0.0018, 0.5263], ["Ga", 0.6679, 0.1685, 0.5263], ["Ga", 0.8346, 0.5005, 0.526], ["Ga", 1.0, 0.8341, 0.5264], ["Ga", 0.9979, 0.3317, 0.5264], ["N", 0.0, 0.5, 0.5125], ["N", 0.1667, 0.8333, 0.5125], ["N", 0.0, 0.0, 0.5125], ["N", 0.1667, 0.3333, 0.5125], ["N", 0.3333, 0.6667, 0.5125], ["N", 0.3333, 0.1667, 0.5125], ["N", 0.5, 0.5, 0.5125], ["N", 0.6667, 0.8333, 0.5125], ["N", 0.5, 0.0, 0.5125], ["N", 0.6667, 0.3333, 0.5125], ["N", 0.8333, 0.6667, 0.5125], ["N", 0.8333, 0.1667, 0.5125], ["Ga", 0.0, 0.5, 0.4721], ["Ga", 0.1667, 0.8333, 0.4721], ["Ga", 0.0, 0.0, 0.4721], ["Ga", 0.1667, 0.3333, 0.4721], ["Ga", 0.3333, 0.6667, 0.4721], ["Ga", 0.3333, 0.1667, 0.4721], ["Ga", 0.5, 0.5, 0.4721], ["Ga", 0.6667, 0.8333, 0.4721], ["Ga", 0.5, 0.0, 0.4721], ["Ga", 0.6667, 0.3333, 0.4721], ["Ga", 0.8333, 0.6667, 0.4721], ["Ga", 0.8333, 0.1667, 0.4721], ["N", 0.1667, 0.6667, 0.4589], ["N", 0.3333, 1.0, 0.4589], ["N", 0.1667, 0.1667, 0.4589], ["N", 0.3333, 0.5, 0.4589], ["N", 0.5, 0.8333, 0.4589], ["N", 0.5, 0.3333, 0.4589], ["N", 0.6667, 0.6667, 0.4589], ["N", 0.8333, 1.0, 0.4589], ["N", 0.6667, 0.1667, 0.4589], ["N", 0.8333, 0.5, 0.4589], ["N", 0.0, 0.8333, 0.4589], ["N", 1.0, 0.3333, 0.4589], ["Ga", 0.1667, 0.6667, 0.4185], ["Ga", 0.3333, 1.0, 0.4185], ["Ga", 0.1667, 0.1667, 0.4185], ["Ga", 0.3333, 0.5, 0.4185], ["Ga", 0.5, 0.8333, 0.4185], ["Ga", 0.5, 0.3333, 0.4185], ["Ga", 0.6667, 0.6667, 0.4185], ["Ga", 0.8333, 1.0, 0.4185], ["Ga", 0.6667, 0.1667, 0.4185], ["Ga", 0.8333, 0.5, 0.4185], ["Ga", 0.0, 0.8333, 0.4185], ["Ga", 1.0, 0.3333, 0.4185], ["N", 0.0, 0.5, 0.4052], ["N", 0.1667, 0.8333, 0.4052], ["N", 0.0, 0.0, 0.4052], ["N", 0.1667, 0.3333, 0.4052], ["N", 0.3333, 0.6667, 0.4052], ["N", 0.3333, 0.1667, 0.4052], ["N", 0.5, 0.5, 0.4052], ["N", 0.6667, 0.8333, 0.4052], ["N", 0.5, 0.0, 0.4052], ["N", 0.6667, 0.3333, 0.4052], ["N", 0.8333, 0.6667, 0.4052], ["N", 0.8333, 0.1667, 0.4052], ["Ga", 0.0, 0.5, 0.3648], ["Ga", 0.1667, 0.8333, 0.3648], ["Ga", 0.0, 0.0, 0.3648], ["Ga", 0.1667, 0.3333, 0.3648], ["Ga", 0.3333, 0.6667, 0.3648], ["Ga", 0.3333, 0.1667, 0.3648], ["Ga", 0.5, 0.5, 0.3648], ["Ga", 0.6667, 0.8333, 0.3648], ["Ga", 0.5, 0.0, 0.3648], ["Ga", 0.6667, 0.3333, 0.3648], ["Ga", 0.8333, 0.6667, 0.3648], ["Ga", 0.8333, 0.1667, 0.3648], ["N", 0.1667, 0.6667, 0.3516], ["N", 0.3333, 1.0, 0.3516], ["N", 0.1667, 0.1667, 0.3516], ["N", 0.3333, 0.5, 0.3516], ["N", 0.5, 0.8333, 0.3516], ["N", 0.5, 0.3333, 0.3516], ["N", 0.6667, 0.6667, 0.3516], ["N", 0.8333, 1.0, 0.3516], ["N", 0.6667, 0.1667, 0.3516], ["N", 0.8333, 0.5, 0.3516], ["N", 0.0, 0.8333, 0.3516], ["N", 1.0, 0.3333, 0.3516], ["H", 0.3333, 1.0, 0.3305], ["H", 0.1667, 0.1667, 0.3305], ["H", 0.3333, 0.5, 0.3305], ["H", 0.5, 0.8333, 0.3305], ["H", 0.6667, 0.6667, 0.3305], ["H", 0.6667, 0.1667, 0.3305], ["H", 0.8333, 0.5, 0.3305], ["H", 0.0, 0.8333, 0.3305], ["H", 1.0, 0.3333, 0.3305], ["Ga", 0.0008, 0.501, 0.002], ["Ga", 0.1648, 0.8326, 0.0026], ["Ga", 0.0004, 0.9972, 0.0002], ["Ga", 0.1676, 0.3297, 0.9979], ["Ga", 0.3316, 0.6632, 1.0], ["Ga", 0.3434, 0.1599, 0.0004], ["Ga", 0.4937, 0.4981, 0.0008], ["Ga", 0.6705, 0.8312, 0.9976], ["Ga", 0.4939, 0.0082, 0.9997], ["Ga", 0.6653, 0.3314, 0.9996], ["Ga", 0.8301, 0.663, 0.9994], ["Ga", 0.8344, 0.1624, 0.0022], ["N", 0.166, 0.665, 0.0145], ["N", 0.3287, 0.9939, 0.0163], ["N", 0.1738, 0.1646, 0.012], ["N", 0.3274, 0.4967, 0.0139], ["N", 0.5022, 0.838, 0.0099], ["N", 0.5012, 0.334, 0.0129], ["N", 0.6643, 0.6633, 0.0129], ["N", 0.8331, 0.9952, 0.014], ["N", 0.6678, 0.1665, 0.0129], ["N", 0.832, 0.4982, 0.0131], ["N", 0.9947, 0.8282, 0.0132], ["N", 0.0019, 0.3336, 0.0128], ["Ga", 0.1671, 0.6666, 0.0542], ["Ga", 0.3329, 0.9996, 0.0552], ["Ga", 0.1682, 0.1668, 0.0528], ["Ga", 0.3317, 0.4991, 0.0536], ["Ga", 0.5009, 0.8345, 0.0522], ["Ga", 0.5001, 0.3337, 0.0535], ["Ga", 0.6666, 0.6666, 0.0532], ["Ga", 0.8329, 0.9983, 0.0537], ["Ga", 0.6667, 0.1667, 0.0536], ["Ga", 0.8329, 0.5001, 0.0536], ["Ga", 0.9988, 0.8326, 0.0536], ["Ga", 0.0013, 0.3338, 0.0535], ["N", 0.0, 0.5, 0.0668], ["N", 0.1667, 0.8333, 0.0668], ["N", 0.0, 0.0, 0.0668], ["N", 0.1667, 0.3333, 0.0668], ["N", 0.3333, 0.6667, 0.0668], ["N", 0.3333, 0.1667, 0.0668], ["N", 0.5, 0.5, 0.0668], ["N", 0.6667, 0.8333, 0.0668], ["N", 0.5, 0.0, 0.0668], ["N", 0.6667, 0.3333, 0.0668], ["N", 0.8333, 0.6667, 0.0668], ["N", 0.8333, 0.1667, 0.0668], ["Ga", 0.0, 0.5, 0.1073], ["Ga", 0.1667, 0.8333, 0.1073], ["Ga", 0.0, 0.0, 0.1073], ["Ga", 0.1667, 0.3333, 0.1073], ["Ga", 0.3333, 0.6667, 0.1073], ["Ga", 0.3333, 0.1667, 0.1073], ["Ga", 0.5, 0.5, 0.1073], ["Ga", 0.6667, 0.8333, 0.1073], ["Ga", 0.5, 0.0, 0.1073], ["Ga", 0.6667, 0.3333, 0.1073], ["Ga", 0.8333, 0.6667, 0.1073], ["Ga", 0.8333, 0.1667, 0.1073], ["N", 0.1667, 0.6667, 0.1205], ["N", 0.3333, 1.0, 0.1205], ["N", 0.1667, 0.1667, 0.1205], ["N", 0.3333, 0.5, 0.1205], ["N", 0.5, 0.8333, 0.1205], ["N", 0.5, 0.3333, 0.1205], ["N", 0.6667, 0.6667, 0.1205], ["N", 0.8333, 1.0, 0.1205], ["N", 0.6667, 0.1667, 0.1205], ["N", 0.8333, 0.5, 0.1205], ["N", 0.0, 0.8333, 0.1205], ["N", 1.0, 0.3333, 0.1205], ["Ga", 0.1667, 0.6667, 0.1609], ["Ga", 0.3333, 1.0, 0.1609], ["Ga", 0.1667, 0.1667, 0.1609], ["Ga", 0.3333, 0.5, 0.1609], ["Ga", 0.5, 0.8333, 0.1609], ["Ga", 0.5, 0.3333, 0.1609], ["Ga", 0.6667, 0.6667, 0.1609], ["Ga", 0.8333, 1.0, 0.1609], ["Ga", 0.6667, 0.1667, 0.1609], ["Ga", 0.8333, 0.5, 0.1609], ["Ga", 0.0, 0.8333, 0.1609], ["Ga", 1.0, 0.3333, 0.1609], ["N", 0.0, 0.5, 0.1741], ["N", 0.1667, 0.8333, 0.1741], ["N", 0.0, 0.0, 0.1741], ["N", 0.1667, 0.3333, 0.1741], ["N", 0.3333, 0.6667, 0.1741], ["N", 0.3333, 0.1667, 0.1741], ["N", 0.5, 0.5, 0.1741], ["N", 0.6667, 0.8333, 0.1741], ["N", 0.5, 0.0, 0.1741], ["N", 0.6667, 0.3333, 0.1741], ["N", 0.8333, 0.6667, 0.1741], ["N", 0.8333, 0.1667, 0.1741], ["Ga", 0.0, 0.5, 0.2145], ["Ga", 0.1667, 0.8333, 0.2145], ["Ga", 0.0, 0.0, 0.2145], ["Ga", 0.1667, 0.3333, 0.2145], ["Ga", 0.3333, 0.6667, 0.2145], ["Ga", 0.3333, 0.1667, 0.2145], ["Ga", 0.5, 0.5, 0.2145], ["Ga", 0.6667, 0.8333, 0.2145], ["Ga", 0.5, 0.0, 0.2145], ["Ga", 0.6667, 0.3333, 0.2145], ["Ga", 0.8333, 0.6667, 0.2145], ["Ga", 0.8333, 0.1667, 0.2145], ["N", 0.1667, 0.6667, 0.2277], ["N", 0.3333, 1.0, 0.2277], ["N", 0.1667, 0.1667, 0.2277], ["N", 0.3333, 0.5, 0.2277], ["N", 0.5, 0.8333, 0.2277], ["N", 0.5, 0.3333, 0.2277], ["N", 0.6667, 0.6667, 0.2277], ["N", 0.8333, 1.0, 0.2277], ["N", 0.6667, 0.1667, 0.2277], ["N", 0.8333, 0.5, 0.2277], ["N", 0.0, 0.8333, 0.2277], ["N", 1.0, 0.3333, 0.2277], ["H", 0.3333, 1.0, 0.2488], ["H", 0.1667, 0.1667, 0.2488], ["H", 0.3333, 0.5, 0.2488], ["H", 0.5, 0.8333, 0.2488], ["H", 0.6667, 0.6667, 0.2488], ["H", 0.6667, 0.1667, 0.2488], ["H", 0.8333, 0.5, 0.2488], ["H", 0.0, 0.8333, 0.2488], ["H", 1.0, 0.3333, 0.2488], ["O", 0.8912, 0.115, 0.7776], ["O", 0.4951, 0.987, 0.6138], ["O", 0.1919, 0.7261, 0.9162], ["O", 0.8498, 0.5488, 0.8271], ["O", 0.6185, 0.9638, 0.6574], ["Ge", 0.7758, 0.4106, 0.7589], ["O", 0.4379, 0.2941, 0.937], ["O", 0.7026, 0.5376, 0.6605], ["O", 0.5495, 0.8412, 0.86], ["Ge", 0.4358, 0.1709, 0.6482], ["O", 0.3879, 0.436, 0.6149], ["O", 0.3282, 0.0573, 0.922], ["O", 0.2436, 0.424, 0.6671], ["Ge", 0.901, 0.4304, 0.8375], ["O", 0.2591, 0.6278, 0.774], ["O", 0.3613, 0.7071, 0.6164], ["Ge", 0.0362, 0.1385, 0.9444], ["O", 0.8765, 0.3499, 0.9269], ["O", 0.2912, 0.761, 0.8355], ["O", 0.6026, 0.267, 0.9045], ["O", 0.5603, 0.1269, 0.85], ["O", 0.4215, 0.9373, 0.7899], ["O", 0.8136, 0.5308, 0.9101], ["Ge", 0.5167, 0.1779, 0.937], ["O", 0.1466, 0.2968, 0.9604], ["Ge", 0.5827, 0.5247, 0.7862], ["O", 0.0923, 0.3001, 0.8766], ["Ge", 0.741, 0.7214, 0.939], ["O", 0.4547, 0.1196, 0.9724], ["O", 0.6842, 0.6794, 0.7034], ["O", 0.4018, 0.4607, 0.7812], ["O", 0.9213, 0.7933, 0.7389], ["O", 0.1075, 0.3543, 0.7671], ["Ge", 0.1629, 0.411, 0.8477], ["O", 0.7909, 0.1141, 0.8678], ["O", 0.663, 0.6568, 0.7615], ["O", 0.094, 0.5255, 0.6128], ["O", 0.8191, 0.2087, 0.6752], ["O", 0.127, 0.1267, 0.9148], ["Ge", 0.3052, 0.2216, 0.9074], ["O", 0.949, 0.0046, 0.6174], ["O", 0.1887, 0.8398, 0.9653], ["O", 0.1118, 0.2844, 0.8213], ["O", 0.3446, 0.1969, 0.8733], ["O", 0.8564, 0.1445, 0.9652], ["Si", 0.7199, 0.402, 0.8879], ["O", 0.4166, 0.3046, 0.6648], ["Ge", 0.3875, 0.0775, 0.8585], ["Ge", 0.7523, 0.6505, 0.7325], ["Ge", 0.3962, 0.4407, 0.651], ["O", 0.8742, 0.3115, 0.8107], ["O", 0.0843, 0.5159, 0.7027], ["Ge", 0.2796, 0.4865, 0.7623], ["O", 0.2132, 0.6798, 0.6582], ["O", 0.6915, 0.8137, 0.9604], ["Si", 0.7956, 0.5231, 0.6362], ["O", 0.0728, 0.8549, 0.8887], ["Ge", 0.1183, 0.6572, 0.7696], ["O", 0.8178, 0.6385, 0.9598], ["Ge", 0.2788, 0.8745, 0.8122], ["Ge", 0.0565, 0.6006, 0.6757], ["Ge", 0.9468, 0.1339, 0.8807], ["Ge", 0.1797, 0.4247, 0.7], ["Si", 0.8991, 0.1466, 0.693], ["O", 0.342, 0.5391, 0.8478], ["O", 0.6223, 0.9425, 0.7618], ["Ge", 0.0762, 0.8298, 0.7243], ["O", 0.7431, 0.2432, 0.7514], ["Si", 0.9238, 0.8451, 0.883], ["O", 0.3558, 0.1473, 0.617], ["Ge", 0.8393, 0.4783, 0.9426], ["Si", 0.9324, 0.9528, 0.6486], ["Si", 0.6783, 0.6636, 0.6699], ["Si", 0.5532, 0.9098, 0.792], ["Ge", 0.7709, 0.0982, 0.752], ["O", 0.7685, 0.5006, 0.7293], ["O", 0.6368, 0.8085, 0.614], ["O", 0.2808, 0.0155, 0.829], ["O", 0.3323, 0.0133, 0.6677], ["O", 0.8311, 0.7295, 0.8599], ["O", 0.8453, 0.8269, 0.9123], ["O", 0.3503, 0.9312, 0.8786], ["O", 0.6978, 0.3909, 0.6169], ["O", 0.1679, 0.7614, 0.7397], ["O", 0.5186, 0.6143, 0.661], ["O", 0.8678, 0.6611, 0.6171], ["Ge", 0.4207, 0.7157, 0.8374], ["O", 0.689, 0.349, 0.9609], ["O", 0.6522, 0.4634, 0.866], ["O", 0.0732, 0.766, 0.6884], ["O", 0.6423, 0.4034, 0.7805], ["O", 0.6683, 0.0171, 0.8141], ["O", 0.6025, 0.5838, 0.9211], ["O", 0.7975, 0.8057, 0.6567], ["O", 0.5015, 0.7521, 0.8043], ["O", 0.913, 0.5089, 0.6552], ["O", 0.6013, 0.1984, 0.6552], ["O", 0.8225, 0.3678, 0.8695], ["Si", 0.7053, 0.1358, 0.6499], ["O", 0.08, 0.509, 0.8436], ["Ge", 0.1782, 0.6913, 0.9512], ["O", 0.2927, 0.6415, 0.9629], ["Ge", 0.532, 0.8654, 0.628], ["O", 0.0454, 0.2587, 0.7074], ["O", 0.4511, 0.4992, 0.9648], ["O", 0.8034, 0.058, 0.7193], ["O", 0.0031, 0.5501, 0.9625], ["O", 0.3422, 0.4012, 0.9095], ["Ge", 0.2284, 0.8907, 0.9043], ["Ge", 0.6372, 0.0193, 0.8493], ["Ge", 0.7896, 0.1758, 0.9353], ["O", 0.1664, 0.9938, 0.709], ["O", 0.6347, 0.5873, 0.82], ["O", 0.122, 0.7733, 0.7947], ["O", 0.608, 0.078, 0.9362], ["O", 0.0004, 0.9902, 0.9627], ["O", 0.9559, 0.9923, 0.8689], ["O", 0.1779, 0.8024, 0.6151], ["Ge", 0.9958, 0.2709, 0.7949], ["O", 0.3067, 0.4879, 0.7265], ["O", 0.0759, 0.9498, 0.6545], ["Si", 0.2022, 0.6783, 0.6249], ["O", 0.7886, 0.1672, 0.6207], ["Si", 0.4598, 0.4589, 0.9338], ["Si", 0.7408, 0.5842, 0.8431], ["Si", 0.1746, 0.9446, 0.6771], ["O", 0.9344, 0.0577, 0.6718], ["O", 0.9513, 0.512, 0.77], ["O", 0.9006, 0.1209, 0.9172]]}, "definitions": "The barrier for holes is the channel's valence edge less the insulator's, and that for electrons is the insulator's conduction edge less the channel's. By our own rule, the glass's valence edge passes over one filled level for every 20 anions, which in oxides usually puts it 0.2 to 0.7 eV under the highest, and with nitrogen can put it further. Its conduction edge passes over up to as many empty levels that are spread over fewer than ten atoms.", "notes_on_the_results": {"known_limit": "Against 12 measured cases on GaN and SiC, ten of this method's conduction edges were within about 0.8 eV, as often high as low. MgO's was about 3 eV too low, and that of an oxide of Al and Ti 1.5 eV too high. So a change in the barrier for electrons between insulators was no better than predicting none. "}, "run_times": ["r²SCAN and HSE06 on the channel's crystal (4 atoms): 11 s on 16 vCPUs (Intel Xeon).", "melt, quench and vibrations of the glass with PET-MAD, 6 runs (111 atoms): 1,515 to 1,641 s each on 4 vCPUs (AMD EPYC).", "r²SCAN relaxation of the glass in the DFT code, 6 runs (111 atoms): 100 to 684 s each on 16 vCPUs (AMD EPYC).", "levels of the glass in the DFT code, once with HSE06 and twice with dielectric-dependent PBE0, 6 runs (111 atoms): 326 to 715 s each on 16 vCPUs (AMD EPYC, Intel Xeon).", "melt and quench of the insulator on the channel with PET-MAD, 10 runs (297 atoms): 781 to 1,289 s each on 16 vCPUs (AMD EPYC, Intel Xeon).", "r²SCAN relaxation of the stack in the DFT code, 10 runs (387 atoms): 376 to 726 s each on 16 vCPUs (AMD EPYC)."]}